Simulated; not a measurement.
{"series": "Rh(C2H5)(CO)2* + H* → Rh(CO)2* + C2H6*, on the clean faces of conductors", "what_changes": "the face", "about": "These values are gathered from the members' own records, and the series may have further members that aren't given here. A pair of members is compared in the methods that have both. The methods disagree on it if two put it in opposite orders, each by more than any stated margin, and it's otherwise too close to tell if one is within that margin. Signs are counted likewise. A percentage is null where the mean size is within the margin. Agreement between methods doesn't show that they're right.", "quantities": [{"quantity": "the reaction's energy, in eV", "methods_and_checks": ["Plane-wave PAW DFT. rev-vdW-DF2 made the structures and vibrations, from starts that learned potentials proposed, and r²SCAN+rVV10, optB88-vdW and RPBE are single points on those structures. optB88-vdW is close kin to rev-vdW-DF2, so their agreement shows little, and RPBE has no dispersion, so it binds large fragments too weakly. A star marks what is adsorbed. Each fragment is alone in its cell on a clean face, where a film that grows is crowded and rough. Energies are electronic, with no zero-point energy unless they say so. Against 9 binding energies of H, O and small molecules on Ru, Rh and Ir, derived from measurements, the mean absolute error was 0.33 eV (29% of the mean size) in rev-vdW-DF2, 0.49 (43%) in r²SCAN+rVV10, 0.33 (29%) in optB88-vdW and 0.29 (25%) in RPBE. In rev-vdW-DF2, all of them were too strong. RPBE's error is mostly that of NH₃ and two alkanes, which it binds too weakly or not at all. In rev-vdW-DF2, 7 differences between them of over 0.2 eV (0.61 on average) were 25% off, and 100% had the right sign. So rev-vdW-DF2 missed our pass mark (0.2 eV and 25%, with differences under 50% off and 85% right in sign). Trends between faces are barely tested. No measured case had a halogen, a precursor or a large ligand, or was on Mo or a compound. In all 26 whole reactions that were checked against tabulated enthalpies (of metal halides, carbonyls and RuO₄), all four methods put the way from the gaseous precursor to the film too far uphill, by a mean 1.6 to 1.9 eV a molecule (47% to 57% of the mean size). Their spread doesn't show this error, and how it's shared among the steps is unknown."], "members": [{"member": "Rh(111)", "note": "Rh(C2H5)(CO)2* has a ligand that touches its Rh only by another atom than the usual C, which is 2.68 Å away. Rh(CO)2* has a ligand that touches its Rh only by another atom than the usual C, which is 2.59 Å away.", "rev-vdW-DF2": 0.14, "r²SCAN+rVV10": 0.23, "optB88-vdW": 0.02, "RPBE": -0.14}, {"member": "RhAl(110)", "rev-vdW-DF2": -0.52, "r²SCAN+rVV10": -0.5, "optB88-vdW": -0.59, "RPBE": -0.79}], "agreement": {"margin": 0.05, "all methods but RPBE": {"on_each_member's_sign": {"agree": 1, "disagree": 0, "too_close_to_tell": 1}, "on_each_pair's_order": {"agree": 1, "disagree": 0}}, "all methods": {"on_each_member's_sign": {"agree": 1, "disagree": 1}, "on_each_pair's_order": {"agree": 1, "disagree": 0}}, "r²SCAN+rVV10 against rev-vdW-DF2": {"on_each_member's_sign": {"agree": 2, "disagree": 0}, "on_each_pair's_order": {"agree": 1, "disagree": 0}, "mean_difference": 0.055, "mean_absolute_difference_as_percent_of_the_mean_size": 16.7, "mean_absolute_difference_in_changes_between_members_as_percent_of_their_mean_size": 10.6}, "optB88-vdW against rev-vdW-DF2": {"on_each_member's_sign": {"agree": 1, "disagree": 0, "too_close_to_tell": 1}, "on_each_pair's_order": {"agree": 1, "disagree": 0}, "mean_difference": -0.095, "mean_absolute_difference_as_percent_of_the_mean_size": 28.8, "mean_absolute_difference_in_changes_between_members_as_percent_of_their_mean_size": 7.6}, "RPBE against rev-vdW-DF2": {"on_each_member's_sign": {"agree": 1, "disagree": 1}, "on_each_pair's_order": {"agree": 1, "disagree": 0}, "mean_difference": -0.275, "mean_absolute_difference_as_percent_of_the_mean_size": 83.3, "mean_absolute_difference_in_changes_between_members_as_percent_of_their_mean_size": 1.5}}}, {"quantity": "the barrier, as the rise from the reactants to the highest of them, the top and the products, in eV", "methods_and_checks": ["Plane-wave PAW DFT. rev-vdW-DF2 made the structures and vibrations, from starts that learned potentials proposed, and r²SCAN+rVV10, optB88-vdW and RPBE are single points on those structures. optB88-vdW is close kin to rev-vdW-DF2, so their agreement shows little, and RPBE has no dispersion, so it binds large fragments too weakly. A star marks what is adsorbed. Each fragment is alone in its cell on a clean face, where a film that grows is crowded and rough. Energies are electronic, with no zero-point energy unless they say so. Against 15 barriers of small molecules on Ru, Rh, Ir and NiAl, derived from measurements (three are those of functionals that match molecular beams, one of them RPBE), the mean absolute error was 0.41 eV (46% of the mean size) in rev-vdW-DF2, 0.50 (55%) in r²SCAN+rVV10, 0.35 (39%) in optB88-vdW and 0.16 (18%) in RPBE. On average rev-vdW-DF2 put the 7 from the gas 0.56 eV (77%) too low, the 5 splittings on the surface 0.29 eV (31%) too low and the 3 recombinations 0.28 eV (22%) too high. In rev-vdW-DF2, 29 differences between them of over 0.2 eV (0.87 on average) were 58% off, and 86% had the right sign. So rev-vdW-DF2 missed our pass mark (0.2 eV and 25%, with differences under 50% off and 85% right in sign). RPBE met it. Trends between faces are barely tested. No measured case had a halogen, a precursor or a large ligand, or was on Mo or a silicide. In all 26 whole reactions that were checked against tabulated enthalpies (of metal halides, carbonyls and RuO₄), all four methods put the way from the gaseous precursor to the film too far uphill, by a mean 1.6 to 1.9 eV a molecule (47% to 57% of the mean size). Their spread doesn't show this error, and how it's shared among the steps is unknown."], "members": [{"member": "Rh(111)", "note": "Rh(C2H5)(CO)2* has a ligand that touches its Rh only by another atom than the usual C, which is 2.68 Å away. Rh(CO)2* has a ligand that touches its Rh only by another atom than the usual C, which is 2.59 Å away.", "r²SCAN+rVV10": 1.38, "optB88-vdW": 1.03, "RPBE": 0.77}, {"member": "RhAl(110)", "rev-vdW-DF2": 0.53, "r²SCAN+rVV10": 0.54, "optB88-vdW": 0.53, "RPBE": 0.48}]}]}